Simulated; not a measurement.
{"formula": "V4Cr3Ga", "space_group": "P4/mmm", "property": "relaxed structure and formation energy", "method": {"name": "r²SCAN", "program": "dft", "known_error": "On magnetic metals in our tests, it missed measured formation enthalpies by 0.08 eV per atom and volumes by 2% on average. Its competing phases and elements may have used any of our builds. Put on one zero, their energies agreed within 0.13 meV per atom in nine of ten, but about one magnetic run in fifty ended in another state."}, "notes": ["A learned potential took the relaxation's first steps, and DFT finished it. No distortion of lower symmetry was looked for, except any that an order of spins or orbitals brings, so the crystal may be unstable against one.", "The hull is built from a list of measured and predicted phases of these elements, in the same method. Most of those were relaxed by a learned potential and then loosely by DFT, which in a few left the potential's cell as it was.", "In our tests the cohesive energies of 22 transition metals missed by 0.4 eV per atom on average, and a compound carries its elements' errors in proportion.", "The states at the Fermi level are averaged over about 0.1 eV.", "A label such as Cr1 counts that element's sites, in the structure's order.", "The formation energy is relative to bcc V, antiferromagnetic bcc Cr and α-Ga.", "Our list of phases has no other structure of this formula, so none was compared.", "r²SCAN puts the magnetic metals Cr, Fe and Co too low in energy beside many of their compounds, so one that has been made can seem unstable, most of all where that element is among its competing phases. In our tests, the formation energies of CoSb, Co₂P, Zr₂Co, HfCo₂, FeGe, FeSi and Cr₃Si lay about 0.1 to 0.2 eV per atom above measured ones, but those of Pt's alloys with Cr or Fe (CrPt₃, FePt, FePt₃ and Fe₃Pt) lay about as far below.", "r²SCAN can give a metal moments that are too large, or that the real one lacks, and can choose the wrong order."], "values": {"formation_energy_eV_per_atom": -0.048, "energy_above_hull_meV_per_atom": 93, "cohesive_energy_eV_per_atom": 4.05, "band_gap_eV": 0.0, "states_at_fermi_level_per_eV_per_atom": 0.81, "unenhanced_sommerfeld_coefficient_mJ_per_K2_per_mol_of_atoms": 1.92, "density_g_per_cm3": 6.88, "volume_Å3_per_atom": 12.96, "magnetic_order": "ferrimagnetic", "kind_of_order_is_decided_in_this_method": true, "net_moment_μB_per_formula_unit": 0.27, "dimensions_of_bonding": 3, "is_polar": false, "nearest_neighbours_Å": {"V–Cr": 2.52, "V–Ga": 2.6}, "neighbours": {"V": "6 Cr (4 at 2.52 and 2 at 2.60 Å), 2 Ga at 2.60 Å and 6 V (1 at 2.82, 4 at 2.96 and 1 at 3.09 Å)", "Cr1": "8 V at 2.52 Å and 6 Cr (2 at 2.95 and 4 at 2.96 Å)", "Cr2": "8 V at 2.60 Å, 2 Cr at 2.95 Å and 4 Ga at 2.96 Å", "Cr3": "8 V at 2.52 Å, 2 Ga at 2.95 Å and 4 Cr at 2.96 Å", "Ga": "8 V at 2.60 Å and 6 Cr (2 at 2.95 and 4 at 2.96 Å)"}, "lowest_mixture_of_other_formulas": [{"formula": "V3Ga", "space_group": "Fm-3m", "share_of_atoms": 0.375, "formation_energy_eV_per_atom": -0.278, "structure_is_from": "our own calculations"}, {"formula": "Cr", "share_of_atoms": 0.375}, {"formula": "V7Ga", "space_group": "F4_132", "share_of_atoms": 0.25, "formation_energy_eV_per_atom": -0.147, "structure_is_from": "our own calculations"}], "energy_above_that_mixture_meV_per_atom": 93}, "structure": {"cell": {"a": 4.191, "c": 5.903}, "sites": [["V", "4i", 0, 0.5, 0.2385], ["Cr", "1a", 0, 0, 0], ["Cr", "1b", 0, 0, 0.5], ["Cr", "1c", 0.5, 0.5, 0], ["Ga", "1d", 0.5, 0.5, 0.5]], "relaxed_in": "r²SCAN", "before_relaxation": {"source": "a calculated one from the Alexandria database", "space_group": "P4/mmm", "cell": {"a": 4.165, "c": 5.898}, "sites": [["V", "4i", 0, 0.5, 0.2378], ["Cr", "1a", 0, 0, 0], ["Cr", "1b", 0, 0, 0.5], ["Cr", "1c", 0.5, 0.5, 0], ["Ga", "1d", 0.5, 0.5, 0.5]]}}, "run_times": {"relaxation_and_ground_state": ["The learned potential PET-OMat, first guess at the structure, which DFT may not use (8 atoms): 10 s on 4 vCPUs (AMD EPYC).", "r²SCAN single point, 2 runs (8 atoms, spin-polarised): 14 s (96 k-points) and 60 s (392 k-points, light settings) on 4 vCPUs.", "r²SCAN relaxation, 2 runs (8 atoms, spin-polarised): 12 s (392 k-points, 6 steps) and 19 s (288 k-points, 14 steps) on 16 vCPUs (AMD EPYC).", "r²SCAN single point, 37 runs (8 atoms): from 5 s (490 k-points, light settings) to 45 s (490 k-points, spin-polarised, light settings) on 4 vCPUs, summing to 11 min.", "r²SCAN single point, 6 runs (16 atoms, spin-polarised, light settings): from 15 s (250 k-points) to 26 s (245 k-points) on 16 vCPUs (AMD EPYC), summing to 1.8 min.", "r²SCAN single point with band energies (8 atoms, 864 k-points, bands at 207 k-points, spin-polarised): 21 s on 16 vCPUs (AMD EPYC).", "Together these used 92 vCPU-minutes."]}}